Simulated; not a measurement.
{"formula": "SrCu2SiSe4", "space_group": "I222", "property": "elastic stiffness", "method": {"name": "r²SCAN, from the stresses under small strains with the atoms relaxed, at 0 K", "program": "dft", "known_error": "In our tests of r²SCAN on semiconductors and insulators without moments, the bulk modulus was typically 6% from the measured one (167 crystals), and the shear modulus 4%, mostly too high (57)."}, "notes": ["The remaining notes are on the crystal's structure and ground state.", "r²SCAN puts Cu's and Ag's filled d levels too high, so such a compound's gap is typically 0.6 to 1.1 eV too narrow, and can close."], "caution": "Some of these results are doubtful; see the notes after them.", "values": {"bulk_modulus_GPa": null, "shear_modulus_GPa": null, "young_modulus_GPa": null, "poisson_ratio": null, "elastically_stable": null, "elastic_constants_GPa": null, "density_g_per_cm3": 4.92}, "structure": {"cell": {"a": 6.501, "b": 7.235, "c": 8.02}, "sites": [["Sr", "2a", 0, 0, 0], ["Cu", "4j", 0, 0.5, 0.1636], ["Si", "2c", 0, 0, 0.5], ["Se", "8k", 0.2045, 0.1816, 0.6646]], "relaxed_in": "r²SCAN", "starting_structure": "a calculated one, made by putting other elements into a structure from the Materials Project or the Crystallography Open Database and relaxing it with the learned potential PET-OMat"}, "ground_state": {"method": "r²SCAN", "program": "dft", "energy_above_hull_meV_per_atom": 45, "magnetic_order": "none"}, "notes_on_the_results": {"notes": ["A strain of about 1% moves atoms by up to 0.53 Å, too far for the stresses to be taken as linear in it, so there are no reliable elastic constants. The crystal is very soft along that motion, or unstable. Atoms of the site Cu move furthest, one of them roughly along [110], under the strain ε₁ = −1%, ε₄ = −1.5% (x along a and y in the plane of a and b).", "A linear fit to the stresses all the same gives, in GPa, C₁₁ = 101, C₁₂ = 37.9, C₁₃ = 25.5, C₂₂ = 50.1, C₂₃ = 28.2, C₃₃ = 49.3, C₄₄ = −43.3, C₅₅ = 28.9, C₆₆ = 22.8 (atoms relaxed under strains of about 1%, x along a and y in the plane of a and b). By those the crystal would be mechanically unstable, but such a fit can't show that it is. These numbers may be far off, and don't count as results.", "The remaining notes are on the crystal's structure and ground state.", "Another structure of this formula, one from our own calculations in space group Ama2, lies 42 meV per atom below the crystal."]}, "run_times": {"this_property": ["r²SCAN relaxation in a fixed cell for the elastic constants, 6 runs (8 atoms, 288 k-points): from 30 s (5 steps) to 74 s (9 steps) on 16 vCPUs (AMD EPYC), summing to 4.9 min."]}}